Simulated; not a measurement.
{"film": "amorphous In–Ga–Zn oxide (In:Ga:Zn = 2:1:1)", "defect": "one added H", "method": "Plane-wave PAW DFT in VASP 6.6.1, with the potentials In_d, Ga_d_GW, Zn, O and H, at 450 eV, in a periodic amorphous cell of about 72 metal atoms, made self-consistent at the one k-point (¼, ¼, ¼). Each run begins with a rough one in PBEsol, which in a charged cell gives a BRMIX warning, as it starts from neutral atoms. Every run is a single point at a structure that r²SCAN relaxed in our DFT code, in a cell that a learned potential had quenched. A defect's structure is a minimum from a search about one site. It needn't be the lowest there, nor its charge the stable one. The cell has one defect for about 100 O, and a uniform background cancels any charge. Its O are matched to the perfect film's by the least movement, which also names any vacant site, and a distance from the defect is from the nearest of that site and its H. r²SCAN and LAK are meta-GGAs, and HSE06 is a screened hybrid. A hyperfine coupling, as ESR or ENDOR sees it, is between the cell's one unpaired electron and a nucleus, with the atoms at rest, scalar relativity and no spin–orbit coupling. It has an isotropic (Fermi contact) part and a dipolar one, and its principal values include both. The core's polarisation is included for O, and left out for the metals. The nuclear g-factors are 5.586 for ¹H, −0.758 for ¹⁷O, 1.231 for ¹¹⁵In, 1.344 for ⁶⁹Ga and 0.350 for ⁶⁷Zn, from PySCF's table. An atom's spin is that within its own sphere, so the atoms' spins add up to less than one, and H's small sphere holds only about 37% of a neutral H atom's. The spread is the share of the atoms over which the spin lies, by the participation ratio of their spins' sizes. The pattern's standard deviation is that in field of all the ESR lines together, resolved splittings included, from the couplings of all the cell's In, Ga and H, taken as those isotopes, over all directions, at a g of 2 and in a much greater field. It isn't one line's width, and where one nucleus gives most of it, ESR may see separate lines. In, Ga and Zn count as bonded to O within 2.65, 2.35 and 2.5 Å, and to H within 2.45, 2.2 and 2.25, and H to O within 1.3.", "film's_making": "The film is modelled by 8 cubic, periodic and stoichiometric cells of 171 atoms, with no surface and no hydrogen of their own. A learned potential cooled each from a melt, at 10 K/ps from 1,900 to 700 K, at no pressure. r²SCAN relaxed the cells to zero pressure, though a cube keeps a shear stress of about 1 GPa, and aged them: it put a vacancy (neutral, and +2) or a proton at each O, or a hydride beside each metal atom, relaxed, undid that and relaxed again, and kept any form that was over 0.04 eV lower with no O–O or metal–metal bond. A wider search can still find lower ones. A sputtered or ALD film isn't made so, and its structure may differ.", "known_errors": "Such a form is almost never the stable one, and many sites have none. Of about 2,100, 99% lay over the mean of the two neighbouring charges in HSE06, and a neutral H atom by 1.7 to 3.2 eV. In eight small radicals in r²SCAN, each element's largest principal values were on average within 3% of those of PySCF with all electrons. In another, whose spin lies in a p orbital of O, r²SCAN's isotropic part there was 50% too large, and HSE06's 4%. At a Zn with spin in its d shell, the core's term that is left out can exceed the isotropic coupling. In six defects' cells in r²SCAN, four k-points moved the largest isotropic coupling by at most 3%, though in three the gap closed, so a larger cell, which wasn't tried, might not hold the electron so. LAK's and HSE06's values are at r²SCAN's structure, and would differ at their own. No second code has repeated a film.", "lab_check": "Against the largest principal values at ten nuclei, of interstitial Zn in ZnSe, H in CaF₂, muonium in MgO and the radicals ZnH, GaO and InO, HSE06's median miss was 5%, with eight within 30%, which passes our bars of 15% and three quarters. r²SCAN's was 5%, and LAK's 6%. But the only Ga and In among them, in GaO and InO, were 46 and 68% too small in HSE06, 30 and 44% in r²SCAN, and 10 and 12% in LAK. We found no measured coupling of a vacancy, or in a film.", "series": "Hyperfine couplings: added H atoms in amorphous In–Ga–Zn oxide (In:Ga:Zn = 2:1:1)", "cell": {"name": "cell 8, site 126", "atoms_with_no_defect": "In36 Ga18 Zn18 O99", "side_Å": 12.94, "film's_density_g/cm³": 6.1}, "charge": "0", "hydrogen_is": "H on metal", "electrons": "one fewer than O²⁻, OH⁻, H⁻ and H₂ need, as with a neutral H atom or a hole on O", "spin's_spread": {"r²SCAN": 0.026, "LAK": 0.026, "HSE06": 0.023}, "atom_with_the_most_spin_in_its_sphere": {"r²SCAN": "H 171", "LAK": "H 171", "HSE06": "H 171"}, "nuclei,_which_are_any_H_and_the_atoms_with_the_most_spin_or_contact_density": [{"nucleus": "¹H of atom 171", "neighbours_(and_how_many_O_each_metal_has)": "Ga at 1.90 Å (5 O); nearest O at 2.36 and 2.55 Å", "spin_in_s,_p_and_d": {"r²SCAN": "0.294 0.001 0.000", "LAK": "0.292 0.001 0.000", "HSE06": "0.308 0.001 0.000"}, "isotropic_coupling_MHz": {"HSE06": 1165}, "principal_values_MHz": {"HSE06": [1160, 1164, 1172]}}, {"nucleus": "¹⁷O of atom 135", "neighbours_(and_how_many_O_each_metal_has)": "Ga at 1.91 Å (5 O), Zn at 1.97 Å (4 O), In at 2.17 Å (6 O), Zn at 2.34 Å (5 O)", "from_the_defect_Å": 2.36, "in_the_perfect_film": "Ga at 1.88 Å (5 O), Zn at 1.89 Å (4 O), In at 2.19 Å (6 O)", "moved_from_there_Å": 0.24, "spin_in_s,_p_and_d": {"r²SCAN": "0.003 0.140 0.000", "LAK": "0.004 0.157 0.000", "HSE06": "0.003 0.135 0.000"}, "isotropic_coupling_MHz": {"HSE06": -17.7}, "principal_values_MHz": {"HSE06": [8.4, 8.7, -70.3]}}, {"nucleus": "¹⁷O of atom 76", "neighbours_(and_how_many_O_each_metal_has)": "Ga at 1.92 Å (5 O), In at 2.22 Å (6 O), In at 2.32 Å (6 O), In at 2.39 Å (5 O)", "from_the_defect_Å": 2.55, "in_the_perfect_film": "Ga at 1.92 Å (5 O), In at 2.22 Å (6 O), In at 2.32 Å (6 O), In at 2.36 Å (5 O)", "moved_from_there_Å": 0.02, "spin_in_s,_p_and_d": {"r²SCAN": "0.001 0.031 0.000", "LAK": "0.001 0.033 0.000", "HSE06": "0.001 0.029 0.000"}, "isotropic_coupling_MHz": {"HSE06": -8.3}, "principal_values_MHz": {"HSE06": [-2.3, -2.5, -20.0]}}, {"nucleus": "⁶⁹Ga of atom 39", "neighbours": "O at 1.86, 1.91, 1.95, 1.97 and 2.02 Å; H at 1.90 Å; nearest metal Zn at 2.86 Å", "from_the_defect_Å": 1.9, "in_the_perfect_film": "O at 1.85, 1.88, 1.95, 1.98 and 1.98 Å; nearest metal Zn at 2.88 Å", "moved_from_there_Å": 0.13, "spin_in_s,_p_and_d": {"r²SCAN": "-0.012 -0.006 0.028", "LAK": "-0.012 -0.008 0.028", "HSE06": "-0.011 -0.003 0.027"}, "isotropic_coupling_MHz": {"HSE06": -216}, "principal_values_MHz": {"HSE06": [-188, -228, -230]}}, {"nucleus": "⁶⁷Zn of atom 60", "neighbours": "O at 1.89, 1.93, 2.03, 2.13 and 2.34 Å; nearest metal Ga at 2.86 Å", "from_the_defect_Å": 4.34, "in_the_perfect_film": "O at 1.87, 1.90, 2.02 and 2.07 Å; nearest metal Ga at 2.88 Å", "moved_from_there_Å": 0.13, "spin_in_s,_p_and_d": {"r²SCAN": "-0.001 0.000 0.006", "LAK": "-0.002 0.000 0.008", "HSE06": "-0.001 0.000 0.003"}, "isotropic_coupling_MHz": {"HSE06": -4.9}, "principal_values_MHz": {"HSE06": [-4.2, -4.8, -5.7]}}, {"nucleus": "⁶⁷Zn of atom 67", "neighbours": "O at 1.97, 2.01, 2.03 and 2.18 Å; nearest metal Ga at 2.98 Å", "from_the_defect_Å": 2.59, "in_the_perfect_film": "O at 1.89, 1.91, 2.05 and 2.29 Å; nearest metal Ga at 2.88 Å", "moved_from_there_Å": 0.4, "spin_in_s,_p_and_d": {"r²SCAN": "-0.002 -0.003 0.001", "LAK": "-0.002 -0.003 0.001", "HSE06": "-0.002 -0.003 0.001"}, "isotropic_coupling_MHz": {"HSE06": -9.2}, "principal_values_MHz": {"HSE06": [-8.9, -9.3, -9.4]}}, {"nucleus": "¹¹⁵In of atom 7", "neighbours": "O at 2.00, 2.07, 2.12, 2.16 and 2.39 Å; nearest metal In at 3.19 Å", "from_the_defect_Å": 2.89, "in_the_perfect_film": "O at 2.00, 2.07, 2.13, 2.16 and 2.36 Å; nearest metal Zn at 3.19 Å", "moved_from_there_Å": 0.02, "spin_in_s,_p_and_d": {"r²SCAN": "-0.001 -0.002 0.000", "LAK": "-0.001 -0.002 0.000", "HSE06": "-0.001 -0.002 0.000"}, "isotropic_coupling_MHz": {"HSE06": -30.5}, "principal_values_MHz": {"HSE06": [-30.0, -30.6, -31.0]}}, {"nucleus": "¹¹⁵In of atom 0", "neighbours": "O at 2.11, 2.17, 2.19, 2.19, 2.22 and 2.23 Å; nearest metal Ga at 3.02 Å", "from_the_defect_Å": 3.42, "in_the_perfect_film": "O at 2.11, 2.19, 2.20, 2.20, 2.21 and 2.23 Å; nearest metal Ga at 3.02 Å", "moved_from_there_Å": 0.01, "spin_in_s,_p_and_d": {"r²SCAN": "-0.001 -0.001 0.000", "LAK": "-0.002 -0.002 0.000", "HSE06": "-0.001 -0.001 0.000"}, "isotropic_coupling_MHz": {"HSE06": -33.4}, "principal_values_MHz": {"HSE06": [-32.6, -33.2, -34.4]}}], "ESR_pattern's_standard_deviation_mT": {"whole": {"r²SCAN": 22.8, "LAK": 22.8, "HSE06": 23.1}, "without_the_nucleus_that_adds_most": {"r²SCAN": 10.7, "LAK": 11.1, "HSE06": 10.1}}, "run_times": ["r²SCAN single point with spin, and hyperfine couplings, in VASP (172 atoms): 2,473 s on 16 vCPUs (AMD EPYC).", "LAK single point with spin, and hyperfine couplings, in VASP (172 atoms): 2,776 s on 16 vCPUs (AMD EPYC).", "HSE06 single point with spin, and hyperfine couplings, in VASP (172 atoms): 3,946 s on 32 vCPUs (AMD EPYC)."]}